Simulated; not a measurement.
{"formula": "Li2MgPuO4", "space_group": "I-4m2", "property": "orbital make-up of the electronic states", "method": {"name": "r²SCAN+U (U = 1 eV on Pu), with Löwdin's projections of the states", "program": "dft", "known_error": "We haven't tested it with a U on an f shell, and without a U another choice of orbitals often changes a share by 10 to 60% of itself, and typically moves a centre by 0.1 eV, or by 0.3 for an early metal's d and 0.7 for a metal's p."}, "notes": ["The DFT code projects the states on free atoms' orbitals, made orthogonal by Löwdin's method, and our own script averages over energy, so counts and shares are approximate.", "A shell's centre is the mean energy of the middle 80% of its filled states, over all its element's atoms, and its marks are the means around their 10% and 90% points. Its count includes its share of the bonds, so a formally empty shell has one too.", "What a shell has below the lowest energy that is counted, as in the 2s bands of N, O and F, is left out, so its count can be short.", "Energies are from the valence-band top, and states are counted down to −12 eV. A shell may have gaps between its marks, so its centre is a mean and needn't be a level. Weight in a distant band can pull a mark far out, and the centre too.", "The U lowers the filled states of the shell that it acts on and raises the empty ones, so these figures depend on its size.", "In reality the 5f states of Pu are much changed by spin–orbit coupling and by correlation, which are left out, so their figures are only a rough guide.", "The shares of the highest filled and the lowest empty state are means over any states that are degenerate with them. Those within 0.3 eV can differ, since a flatter band nearby can outweigh that state.", "The rest of the states lies in shells that aren't named, such as most elements' outer s, or in no orbital, as between the atoms. Most metals' empty p shells aren't projected on, so their neighbours' counts and shares take in part of that weight.", "The d shell of Pu is wide enough to take in part of the neighbours' states, so its weight in the filled states can be too high.", "The remaining notes are on the crystal's structure and ground state.", "With spin–orbit coupling a gap in r²SCAN+U is usually too narrow, so it needn't be nearer the real one than the gap without.", "r²SCAN+U can choose the wrong magnetic order, or give one to a crystal that really has none."], "caution": "The crystal's structure or ground state is in some doubt; see the notes after the results.", "structure": {"cell": {"a": 4.433, "c": 8.948}, "sites": [["Li", "2a", 0, 0, 0], ["Li", "2c", 0, 0.5, 0.25], ["Mg", "2b", 0, 0, 0.5], ["Pu", "2d", 0, 0.5, 0.75], ["O", "4e", 0, 0, 0.2674], ["O", "4f", 0, 0.5, 0.5059]], "relaxed_in": "r²SCAN+U (U = 1 eV on Pu)", "starting_structure": "a calculated one from the Alexandria database"}, "values": {"filled_shells": {"Pu 6d": {"electrons_per_atom": 1.6, "centre_eV": -4.23, "lower_mark_eV": -5.1, "upper_mark_eV": -2.7}, "Pu 5f": {"electrons_per_atom": 4.9, "centre_eV": -1.17, "lower_mark_eV": -3.5, "upper_mark_eV": -0.1}, "O 2p": {"electrons_per_atom": 5.0, "centre_eV": -3.07, "lower_mark_eV": -4.6, "upper_mark_eV": -1.6}}, "shares_within_0.3_eV_of_the_valence_band_top_percent": {"Pu 5f": 76, "O 2p": 21, "the rest": 3}, "shares_within_0.3_eV_of_the_conduction_band_bottom_percent": {"Pu 5f": 84, "O 2p": 12, "Pu 6d": 1, "the rest": 4}, "shares_of_the_highest_filled_state_percent": {"Pu 5f": 79, "O 2p": 19, "the rest": 2}, "shares_of_the_lowest_empty_state_percent": {"Pu 5f": 86, "O 2p": 10, "the rest": 4}}, "ground_state": {"method": "r²SCAN+U", "program": "dft", "energy_above_hull_meV_per_atom": 97, "magnetic_order": "antiferromagnetic"}, "notes_on_the_results": {"notes": ["The remaining notes are on the crystal's structure and ground state.", "The ground state's moments on plutonium are the spins alone, without the orbital moments that spin–orbit coupling brings. The real moments on plutonium, and their order, may be quite different, or they may vanish.", "An order of the f orbitals strains the crystal by up to 0.6% and shifts atoms by up to 0.02 Å, which is averaged out in the structure that is given.", "The electrons with a U may settle in several states, and this is the lowest that a search found in this cell."]}, "run_times": {"this_property": ["r²SCAN+U single point with density of states (16 atoms, 100 k-points, 1,089-point k-mesh for the density of states, spin-polarised): 70 s on 16 vCPUs (Intel Xeon)."]}}